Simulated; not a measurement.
{"property": "adsorption energy", "adsorbate": "O2", "adsorbate_name": "oxygen", "adsorbate_formula": "O2", "surface": "bare rutile SnO₂(110)", "series": ["Adsorption of light diatomic gases on bare rutile SnO₂(110), changing the molecule", "Adsorption of oxidants on bare rutile SnO₂(110), changing the oxidant", "Adsorption of O2 on bare oxides, changing the oxide", "Adsorption of O2 on the bare (110) faces of rutile oxides, changing the metal", "Adsorption of O2 on rutile SnO₂(110), changing how the surface is ended"], "definition": "The energy of the slab with one adsorbate, less those of the relaxed clean slab and the free adsorbate, so that a negative one means binding. It has no zero-point, thermal or spin–orbit term.", "method": "Plane-wave PAW DFT, with a dipole correction and Gaussian smearing of 0.01 eV, extrapolated to none. r²SCAN+rVV10 relaxed the slabs at a cutoff of 570 eV with the Γ point. rev-vdW-DF2, RPBE-D3, HSE06-D3 and ωB97M-V are self-consistent single points on those structures, at 510 eV (570 for ωB97M-V). D3 is the dftd3 library's, with zero damping for RPBE and Becke–Johnson damping for HSE06. The free adsorbate is in a box, at Γ. The DFT code's cutoffs are the middle of a smooth edge, and its single points have its search for lower electronic states. Its runs with the adsorbate are spin-polarised, with a free moment.", "slab": "The slab was cut from the bulk crystal, with 4 trilayers, of which the lowest 2 are held. Its back is bare and relaxed. Its cell has 96 O and 48 Sn, and one adsorbate on one side, which is 0.78 per nm².", "search": "The learned potential PET-MAD with D3 proposed poses from 80 starts and 24 further moves. DFT took a few steps in 19 trials, starting with 0 or 2 unpaired electrons, and went on to relax 6. The search was for the whole molecule, and didn't look for its reactions, whose products may lie much lower. Starts were put in contact, so a barrier may lie between the gas and a structure here.", "known_errors": "Against 25 measured energies of small molecules on bare MgO, TiO₂ and ZnO, r²SCAN+rVV10 passed our check. It missed them by 0.12 eV on average (20% of their mean), always binding too strongly, and changes between like cases by 0.08 eV (23%). The other methods' errors in the energies were 9% in rev-vdW-DF2, 17% in RPBE-D3, 24% in HSE06-D3 and 19% in ωB97M-V. None of those adsorbates was a radical or a reactive fragment, so this case counts as unchecked. In 76 adsorptions of molecules on silicon and, less often, its oxide and nitride, mostly weak ones, the mean differences from our values corrected to CCSD(T) were 8% (0.05 eV) for r²SCAN+rVV10, 10% for rev-vdW-DF2, 12% for ωB97M-V, 15% for RPBE-D3 and 17% for HSE06-D3. In 70 random cases, two searches that were at least as thorough as this one differed by over 0.05 eV in five (by up to 1.2 eV, or about 50%), and in a sixth only one of them found a minimum with the molecule whole. So a lower structure is missed in a few per cent or more. In 25 cases, 1.3 to 2 times the area moved the energy by 0.02 eV on average (1%), and 0.19 at most. In 27 cases on nine crystalline faces, a slab half as thick again moved it by 0.01 eV on average (1%) and 0.08 at most, but on rutile TiO₂(110) the thickness moved it by up to 0.3 eV (12%).", "notes": ["Binding on this face changes with the number of layers. On the bare slab, split water is bound about 0.1 eV (6%) more weakly than with five or six."], "adsorption_energy_eV": {"r²SCAN+rVV10": -0.34, "rev-vdW-DF2": -0.23, "RPBE-D3": -0.13, "HSE06-D3": -0.23, "ωB97M-V": -0.31}, "agreement": "The 5 functionals agree on the sign. They span 0.21 eV, or 62% of r²SCAN+rVV10's value.", "in_r²SCAN+rVV10": {"geometry": {"about": "A bond here is a distance within 0.4 Å of the sum of two covalent radii, or 0.3 Å with H, and a partial one within about 0.7 Å.", "binding": "Its O is near enough to the surface's Sn for a long or partial bond.", "bonds_to_the_surface": {"adsorbate O to surface Sn (which had bonds to 5 O)": {"ang": [2.55], "bond_index_ICOBI": [0.14]}}, "height_of_its_lowest_O_over_the_outermost_O_ang": 1.01, "its_most_changed_bonds_free_and_adsorbed_ang": {"O–O": [[1.205, 1.209]]}, "largest_move_in_the_slab_but_for_H_ang": {"Sn": 0.03}, "shortest_distance_to_its_periodic_images_ang": 11.16}, "parts_of_the_energy_eV": {"straining_the_slab": 0.01, "straining_the_adsorbate": 0.0, "joining_the_two_in_those_shapes": -0.35}, "rVV10's_term_within_the_whole_eV": -0.13, "bader_charges_e": {"net_on_the_adsorbate's_atoms": 0.0, "at_its_closest_bonds_before_and_after": {"adsorbate O": [0.0, -0.1], "surface Sn (which had bonds to 5 O)": [2.53, 2.56]}}, "dipole_of_the_free_adsorbate_debye": 0.0, "shift_of_the_vacuum_level_on_adsorption_eV": -0.23, "moments_muB": {"free_adsorbate": 2.0, "clean_slab": 0.0, "slab_with_the_adsorbate": 2.0, "of_which_on_the_adsorbate_by_hirshfeld": 1.92}, "vibrations": {"about": "Harmonic and unscaled. The slab is fixed. Modes against the surface are rough, and those under 100 cm⁻¹ aren't listed.", "free_per_cm": [1627], "adsorbed_per_cm": [1570, 203, 100], "change_of_zero_point_energy_on_adsorption_eV": 0.03}, "structure": {"about": "In Å, from the slab's nearest atom, with z along the outward normal.", "cell_ang": [[11.709, 0.0, 0.0], [4.018, 10.997, 0.0], [0.0, 0.0, 30.0]], "adsorbate": ["O -0.01 0.01 2.55", "O -0.59 0.86 3.19"], "nearest_atoms_of_the_slab": ["Sn 0.00 0.00 0.00", "O -1.91 2.74 1.54", "O -2.04 0.10 0.24", "O 0.60 1.95 0.24", "O -0.60 -1.94 0.24", "O 2.03 -0.10 0.24", "O 1.91 -2.73 1.54", "Sn -0.61 3.67 0.36", "Sn -3.24 1.83 0.36", "Sn -2.62 -1.83 -0.04"]}}, "orbital_levels_from_the_vacuum_eV": {"about": "A thin slab's edges differ from a thick crystal's, and may be those of either face. An empty level within 1.2 eV of the vacuum is left out.", "r²SCAN+rVV10": {"clean_slab_over_the_whole_zone": {"highest_filled": -7.83, "lowest_empty": -6.4}, "free_adsorbate": {"highest_filled": -7.38, "lowest_empty": -3.94}, "with_the_adsorbate_on_the_mesh": {"highest_filled": -7.62, "lowest_empty": -6.16, "shares_of_those_on_the_adsorbate": [0.0, 0.01]}}, "HSE06": {"clean_slab_over_the_whole_zone": {"highest_filled": -8.64, "lowest_empty": -6.22}, "free_adsorbate": {"highest_filled": -8.58, "lowest_empty": -3.29}, "with_the_adsorbate_on_the_mesh": {"highest_filled": -8.43, "lowest_empty": -5.97, "shares_of_those_on_the_adsorbate": [0.0, 0.01]}}}, "runs_below": "They are those on the slab with its adsorbate, and any that ran out of memory. The references' had like inputs, and are left out with their warnings. The first steps were stopped after six on purpose, which the DFT code can call a failure.", "run_times": ["search for poses with the learned potential PET-MAD-S 1.6.0 and D3 (146 atoms): 1,179 s on 16 vCPUs (AMD EPYC).", "r²SCAN+rVV10 first steps from several poses in the DFT code, 5 runs (146 atoms): 392 to 816 s each on 8 vCPUs (AMD EPYC, Intel Xeon).", "r²SCAN+rVV10 relaxation, 6 runs (146 atoms): 299 to 795 s each on 8 vCPUs (AMD EPYC, Intel Xeon).", "r²SCAN+rVV10 forces at displaced structures, for vibrations, in the DFT code (146 atoms): 1,201 s on 8 vCPUs (AMD EPYC).", "r²SCAN+rVV10 single point (146 atoms): 1,564 s on 8 vCPUs (AMD EPYC).", "rev-vdW-DF2 and RPBE single points (146 atoms): 1,381 s on 8 vCPUs (AMD EPYC).", "HSE06 single point (146 atoms): 32 s on one H200.", "ωB97M-V single point (146 atoms): 72 s on one H200."]}